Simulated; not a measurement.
{"defect": "a dangling bond on Si, backed by two Si and one Ge (a centre of the Pb family)", "passivant": "P in place of the Si", "place": "0.9 Å into the Si₀.₇₅Ge₀.₂₅ from interface 1, strained Si₀.₇₅Ge₀.₂₅(001) under SiO₂", "stack": "SiO₂ on strained Si₀.₇₅Ge₀.₂₅(001)", "series": ["one dangling bond's passivants (at H106, a dangling bond on Si, backed by two Si and one Ge (a centre of the Pb family)) in a stack of SiO₂ on strained Si₀.₇₅Ge₀.₂₅(001), by the passivant", "P in place of the Si on the dangling bonds in a stack of SiO₂ on strained Si₀.₇₅Ge₀.₂₅(001)", "P in place of the X (X is the site's own atom), at the dangling bond that H106 leaves in a stack of SiO₂ on Si(001) (model 3), and in stacks of the same bonding, by the channel's share of Ge"], "model": "The clean cell has 208 atoms and is 10.9 × 10.9 Å in the plane. It repeats 18 Å of Si₀.₇₅Ge₀.₂₅ and 12 Å of amorphous SiO₂, with no vacuum. In the plane the Si₀.₇₅Ge₀.₂₅ has r²SCAN's lattice constant of Si (a = 5.444 Å). The alloy is ordered, but its atoms that bond to the film's anions are all Si, and so are those that bear H. Its band edges are those of a 16-atom cell of another order, which in r²SCAN lay within 0.06 eV (about 10% of the gap) of the mean of six random 64-atom ones. The film is one small, fully bonded network of about 2.2 g/cm³, which stands in for the glass. The channel's atoms with one, two and three bonds to O number 2, 5 and 2 at interface 1, and 2, 5 and 0 at interface 2. The cell has the bonds of a model of SiO₂ on Si(001). That is one of 48 networks that were annealed by switching bonds under a model of springs, with six H atoms on chosen sorts of site. The learned potential PET-MAD relaxed the lowest, and r²SCAN chose among eight for a low energy, a clean gap, a small field in the channel and a usual density. The cell was aged until 47 anneals and pushes with PET-MAD proposed nothing that r²SCAN put 0.01 eV lower. r²SCAN then relaxed its atoms and its period. A real interface has many local structures, and this is only one. The disorder of so small a cell leaves a built-in field of about 0.5 V/nm in the film, in HSE06, which shifts its levels with depth. The alloy's order has two planes of pure Si and two of half Ge in turn, which a trend with depth will follow. The three planes beside interface 2 have no Ge.", "method": "Plane-wave PAW DFT in our DFT code, with waves that fade out about a cutoff of 510 eV and end at 561, the one k-point (¼, ¼, ¼) and 0.01 eV of Gaussian smearing. The meta-GGA r²SCAN and the screened hybrid HSE06 each relaxed all the atoms, at a fixed lattice. The learned potential PET-MAD, which knows no charge, relaxed 10 starts of the bare defect and 15 with the passivant, and proposed their forms. Rough neutral single points, and then the relaxed states' orbitals, suggested which charges could be stable with the Fermi level between about -1.6 and 2.5 eV on HSE06's scale below. No charge past ±4 was tried, nor past ±2 in a cell that differs from the clean one only by an O atom or an added H. r²SCAN relaxed the likeliest forms, and any that were built by rule, with the charge +1, 0 or −1 when bare and 0, −1 or −2 with the passivant. HSE06 relaxed the lowest of them, and further starts. Each charge's lowest state was then solved again with a free spin and a search for lower electronic states. A charge counts only if it stays at the defect, and its periodic images are removed by this study's own solution of Komsa and Pasquarello's model for layered dielectrics. The single points are only of the charges that HSE06 holds. So small a cell can't show a shallow level. A layer's band edges are calculated apart, in the same functional on a k-mesh, and lined up by the potential at its inner atoms. They are the bulk material's, and lack a thin layer's confinement, though a monolayer's are those of the lone sheet. A crystal's have r²SCAN's shift from spin–orbit coupling, which nothing else has, and a glass's lie in the tails of its bands. No energy has vibrations or temperature.", "known_errors": "Against 10 measured activation energies of H₂'s reaction with dangling bonds and of the H's loss, with zero-point terms, HSE06 was 0.35 eV off on average (16% of their size). That missed our marks, but beat predicting no change between like cases. The others' mean misses were: HISS 0.36 eV (17%), r²SCAN 0.39 eV (18%). At the Si and Ge of a channel, its barriers counted from H₂ in the gas were on average 0.33 eV too low (21%), and its energies to free an H atom 0.48 eV too high (18%). Some of the measured barriers count from H₂ dissolved in the oxide, which could move that first error by 0.1 eV (6%) either way. Those are all in Si, SiGe, SiC or SiO₂, and no other material's, passivant's or step's energy was checked. r²SCAN's anharmonic X–H stretches were on average 2.6% from 12 measured ones, some of them on free surfaces. That failed our check, as it did no better between like cases than predicting no change. Against 10 measured levels of dangling bonds at Si and SiC under SiO₂, HSE06 was 0.58 eV off on average (28% of the gap). That failed our check, as it did no better between like cases than predicting no change. On Si its +1/0 levels were on average 0.31 eV too low (28%), and its 0/−1 levels 0.13 eV too high (12%). On SiC those of a C adatom over a second-layer C, which may not be the measured centre, were 2.01 eV too high (62%). Against 46 measured levels of main-group defects in bulk crystals, placed in the middle of such stacks' channels, HSE06 gave a value for 43, and was 0.13 eV off on average (7% of the gap). That missed our marks, but beat predicting no change between like cases. Against 24 measured levels of transition metals placed likewise, HSE06 was 0.18 eV off on average (13% of the gap). That passed our check. Against 9 measured levels in insulators, which are less surely assigned, HSE06 gave a value for 7, and was 0.54 eV off on average (8% of the insulator's calculated gap), mostly too low. That missed our marks, but beat predicting no change between like cases. Against 36 measured valence offsets at insulators, HSE06 was 0.73 eV off on average (36% of their size), mostly too low. That missed our marks, but beat predicting no change between like cases. HSE06's isotropic hyperfine couplings were a median of 22% from 9 measured ones. That missed our marks, but beat predicting no change between like cases. A 4×4 k-mesh moved r²SCAN's formation energies of seven defects by up to 0.03 eV (about 1%) in a stack on Si that is 12 Å wide, and a Si vacancy's by 0.18 eV (about 5%) in one of 11 Å. The search for forms had one round unless the method says two, and it can miss a lower one, above all in a glass. After one round, a harder search put some charge over 0.1 eV lower in r²SCAN in 18 of 70 random defects, by 0.55 eV on average (19% of those formation energies) and up to 1.3. After two, a third round did so in 8 of 50 others, by 0.47 eV on average (23% of those formation energies) and up to 1.0. A state with fewer than two unpaired electrons had our DFT code's light search for lower electronic states, and its standard one lowered none of 180 such states. In 139 defects, VASP's r²SCAN levels on the same structures differed by 0.02 eV on average (0.8% of the first layer's HSE06 gap). In 73 cases drawn at random, a wider search from another seed found a passivated form over 0.1 eV lower in r²SCAN for 21, by up to 3.44 eV (74% of its binding energy). In 69 cases, VASP's r²SCAN binding energy on the same structures differed by 0.03 eV on average (0.5%).", "notes": ["Bare: At a level outside the gap of Si₀.₇₅Ge₀.₂₅, one of the two charges would in time give its carrier to those bands. It stays at the defect here, since this thin cell's gap is wider or its own atoms hold it.", "With the passivant: Other charges were tried only in r²SCAN, which gave none that HSE06 took up. This cell can't show a shallow level."], "conventions": "Edges, levels and orbitals count from each functional's own valence edge of Si₀.₇₅Ge₀.₂₅, where that layer comes nearest to the bare defect. A built-in field makes that edge vary with depth, which moves any energy that changes the charge. A binding energy is what it takes to remove the passivant, and a reaction energy is negative where passivation gives energy off. A solid element has its r²SCAN structure, a dense k-mesh, and no spin unless it's Cr, Mn, Fe, Co or Ni. An energy at an edge or at mid-gap has the Fermi level there in Si₀.₇₅Ge₀.₂₅, and each defect in its lowest held charge. Atoms keep their numbers in the clean stack, added ones follow those, and z runs across the layers. Each near atom is at its periodic image nearest the defect, so a bond may cross the cell's edge. An IAO charge is an atom's charge in our DFT code's intrinsic atomic orbitals.", "band_edges_eV": {"HSE06": {"Si₀.₇₅Ge₀.₂₅": {"valence": 0.0, "conduction": 0.91}, "amorphous SiO₂": {"valence": -3.75, "conduction": 3.73}}, "HISS": {"Si₀.₇₅Ge₀.₂₅": {"valence": 0.0, "conduction": 1.17}, "amorphous SiO₂": {"valence": -4.27, "conduction": 4.28}}, "TASK": {"Si₀.₇₅Ge₀.₂₅": {"valence": 0.0, "conduction": 0.84}, "amorphous SiO₂": {"valence": -3.57, "conduction": 4.93}}, "r²SCAN": {"Si₀.₇₅Ge₀.₂₅": {"valence": 0.0, "conduction": 0.57}, "amorphous SiO₂": {"valence": -3.15, "conduction": 3.22}}, "G₀W₀ from HSE06, in the bulk crystal, on HSE06's scale, with no like correction to the defect's levels": {"known_error": "G₀W₀'s edges aren't shown to be better than the hybrids'. It has no vertex terms or vibrations, its gap of Si is 1.41 eV, or 26% over the 1.12 measured at room temperature, and a start from r²SCAN made seven crystals' gaps 6 to 15% narrower.", "Si₀.₇₅Ge₀.₂₅": {"valence": -0.55, "conduction": 0.63}}}, "reaction_energy_at_mid-gap_eV": {"exchanging atoms with black P and Si": {"HSE06": -1.59, "HISS": -1.61, "r²SCAN": -1.53}}, "effect on the gap of Si₀.₇₅Ge₀.₂₅": {"bare, it has a deep level in the gap; with the passivant, it is neutral across the gap": ["HSE06", "HISS", "r²SCAN"]}, "lowest_held_charges_as_the_Fermi_level_rises_through_that_gap": {"bare": {"HSE06": ["0", "−1"], "HISS": ["0", "−1"], "TASK": ["0", "−1"], "r²SCAN": ["0", "−1"]}, "passivated": {"HSE06": ["0"], "HISS": ["0"], "r²SCAN": ["0"]}}, "charge_transition_levels_eV": {"bare": {"+1/0": {"HSE06": -0.21, "HISS": -0.15, "TASK": -0.48, "r²SCAN": -0.28}, "0/−1": {"HSE06": 0.56, "HISS": 0.89, "TASK": 0.33, "r²SCAN": 0.33}}, "passivated": "No deep level was found."}, "agreement_of_the_functionals": {"all_give_the_reaction_with_the_elements_one_sign": true, "all_give_one_effect_on_the_gap": true}, "bare_at_mid-gap_in_HSE06": [{"charge": "0", "net_spin_moment_mu_B": 1, "atoms": [{"atom": "Si100", "bonds_angstrom": {"Si105": 2.298, "Si92": 2.308, "Ge93": 2.385}, "bond_angles_degrees": [100.2, 113.1, 114.7], "iao_charge": -0.05, "iao_charge_in_the_clean_stack": 0.06}], "largest_move_of_a_host_atom_angstrom": {"within 5 Å": 0.05, "beyond": 0.02}, "hirshfeld_spins": {"Si100": 0.57}, "hyperfine_couplings_MHz": [{"atom": "Si100", "isotope": "Si-29", "isotropic": -293.4, "principal_values": [-430.7, -225.6, -224.0]}, {"atom": "Si84", "isotope": "Si-29", "isotropic": -26.8, "principal_values": [-37.5, -21.8, -21.2]}, {"atom": "Si105", "isotope": "Si-29", "isotropic": 18.1, "principal_values": [7.5, 22.1, 24.6]}, {"atom": "Ge103", "isotope": "Ge-73", "isotropic": -15.3, "principal_values": [-20.8, -12.8, -12.3]}], "localised_orbitals": [{"eV": 0.99, "spin": "down", "filling": 0.0, "share_on_the_near_atoms": 0.78, "largest_shares": {"Si100": 0.43}}], "included_correction_for_periodic_images_eV": 0.0}], "passivated_in_HSE06": [{"charge": "0", "net_spin_moment_mu_B": 0, "atoms": [{"atom": "P209", "bonds_angstrom": {"Si105": 2.236, "Si92": 2.264, "Ge93": 2.377}, "bond_angles_degrees": [96.0, 108.0, 108.2], "iao_charge": -0.25}], "new_bonds_angstrom": {"Si92–P209": 2.26, "Ge93–P209": 2.38, "Si105–P209": 2.24}, "largest_move_of_a_host_atom_angstrom": {"within 5 Å": 0.2, "beyond": 0.16}, "included_correction_for_periodic_images_eV": 0.0, "near_atoms_angstrom": {"P209": [0.0, 0.0, 0.0], "Si105": [1.41, -1.09, 1.36], "Si92": [-0.96, -1.51, -1.38], "Ge93": [1.68, 1.15, -1.23], "O174": [2.0, 0.19, 2.21], "O200": [0.76, -2.08, 2.5], "O107": [-2.81, 2.07, -0.83], "Si82": [0.31, 2.58, -2.57], "Si83": [-2.4, -0.29, -2.79], "Si99": [-2.02, -3.12, -0.02], "O190": [-2.76, -2.51, 1.3], "Ge103": [3.04, -2.52, 0.36], "Si84": [0.41, -2.83, -2.77], "Si87": [3.01, -0.2, -2.72], "O108": [-1.56, 3.81, 0.3], "Si101": [3.42, 2.32, 0.01], "Si135": [1.74, 0.72, 3.73]}}], "charges_tried_and_not_held_with_the_passivant": {"r²SCAN": {"−1": "an electron lay in the stack's own empty states, wholly or in part", "−2": "an electron lay in the stack's own empty states, wholly or in part"}}, "run_times": ["r²SCAN relaxation in our DFT code, 5 runs (207 to 208 atoms): 37 to 109 s each on 16 vCPUs (AMD EPYC).", "search of the defect's forms with the learned potential PET-MAD, 2 runs (207 atoms): 158 to 204 s each on 16 vCPUs (AMD EPYC).", "r²SCAN single point with a search for lower states in our DFT code, 4 runs (207 to 208 atoms): 87 to 319 s each on 16 vCPUs (AMD EPYC).", "r²SCAN rough single points on the proposed forms in our DFT code, 2 runs (207 atoms): 15 to 71 s each on 16 vCPUs (AMD EPYC).", "HSE06 relaxation in our DFT code, 4 runs (207 to 208 atoms): 195 to 401 s each on 16 vCPUs (AMD EPYC).", "HSE06 single point with a search for lower states in our DFT code, 2 runs (207 to 208 atoms): 30 to 34 s each on one H100.", "HSE06 single point with a search for lower states in our DFT code, 3 runs (207 atoms): 27 to 33 s each on one H200.", "HISS single point with a search for lower states in our DFT code, 4 runs (207 to 208 atoms): 46 to 58 s each on one H200.", "TASK single point with a search for lower states in our DFT code, 4 runs (207 to 208 atoms): 86 to 239 s each on 16 vCPUs (AMD EPYC).", "r²SCAN relaxation in our DFT code, 4 runs (207 atoms): 11 to 15 s each on one H100.", "r²SCAN single point with a search for lower states in our DFT code (207 atoms): 11 s on one H100.", "HSE06 relaxation in our DFT code (207 atoms): 14 s on one H100.", "HISS single point with a search for lower states in our DFT code (207 atoms): 44 s on one H100."]}